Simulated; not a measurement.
{"formula": "Li2S", "space_group": "Pnma", "property": "lattice thermal conductivity", "of": {"temperature_K": 300}, "method": {"name": "the phonons' Boltzmann equation with three-phonon, four-phonon and isotope scattering, and wave-like tunnelling between branches, on forces from r²SCAN", "program": "The DFT code, phono3py 4.13 and FourPhonon 1.3, with our own scripts for the force constants", "known_error": "In our test of r²SCAN near 300 K on 7 crystals with such strongly damped phonons, it was typically a factor of 1.4 from the measured value, and mostly too low."}, "notes": ["The conductivity is a mean over directions, for the perfect lattice as it is at 0 K, whether or not that survives to this temperature.", "The force constants were fitted to the forces in 118 randomly displaced supercells, with Born charges found by perturbation theory with r²SCAN.", "The strongest bonds set the cubic forces' share, which says little of a loosely held atom.", "The carriers' medians are weighted by the heat that each mode carries, and that of the free path needn't be the product of the other two. These medians follow whichever modes still carry the heat, so more scattering can raise them.", "Branches are counted from the lowest at each wavevector.", "The phonons' mesh has 637 wavevectors, and a listed mode's share of the heat is that of all its equivalent wavevectors together. The modes nearest Γ also stand for the longer waves that the mesh misses, so their shares, and those of the lowest frequencies, depend on the mesh. The four-phonon rates are sampled at random, so the lifetime and share of a mode that is scattered mostly that way can be far off.", "Tunnelling between branches is in the conductivity, and is left out of the shares of the heat and of the medians.", "An element's sites are numbered in the order in which the structure lists them.", "Wavevectors q are in the reciprocal axes of the conventional cell.", "The remaining notes are on the crystal's structure and ground state.", "A real form can lie above another if it is made at high pressure or temperature. DFT can also misrank two forms, as r²SCAN puts rutile above anatase, and hcp Co above bcc.", "The gap in r²SCAN is typically 20 to 30% too narrow, by our tests."], "caution": "Some of these results are doubtful; see the notes after them.", "structure": {"cell": {"a": 6.292, "b": 3.802, "c": 7.223}, "sites": [["Li", "4c", 0.0205, 0.25, 0.1647], ["Li", "4c", 0.1409, 0.25, 0.5724], ["S", "4c", 0.255, 0.25, 0.8907]], "relaxed_in": "r²SCAN", "starting_structure": "a calculated one from the Materials Project"}, "values": {"conductivity_W_per_m_K": 1.9, "conductivity_by_axis_W_per_m_K": {"a": 1.9, "b": 2.0, "c": 1.8}, "isotopically_pure_conductivity_W_per_m_K": 1.9, "conductivity_in_100_nm_grains_W_per_m_K": 1.7, "conductivity_by_axis_within_one_100_nm_grain_W_per_m_K": {"a": 1.7, "b": 1.8, "c": 1.6}, "frequency_below_which_heat_is_carried_in_100_nm_grains_cm-1": {"50%": 87, "90%": 243}, "percent_of_heat_by_the_lowest_three_branches_in_100_nm_grains": 65, "lattice_thermal_diffusivity_mm2_per_s": 0.77, "isochoric_heat_capacity_MJ_per_m3_K": 2.44, "heat_carriers": {"median_free_path_nm": 5.0, "median_speed_km_per_s": 3.8, "median_lifetime_ps": 1.3, "percent_of_heat_capacity_that_carries_half_the_heat": 1.0}, "frequency_below_which_heat_is_carried_cm-1": {"50%": 74, "90%": 229}, "percent_of_heat_by_frequency_cm-1": {"0 to 50": 25, "50 to 100": 38, "100 to 150": 16, "150 to 200": 7, "200 to 250": 5, "250 to 300": 2, "300 to 350": 2, "over 350": 5}, "percent_of_heat_by_branch": {"1": 17, "2": 28, "3": 25, "4": 7, "5": 2, "6": 1, "7 to 36": 20}, "modes_that_carry_the_most_heat": [{"branch": 3, "at": "q = (0, 0, 1/7)", "equivalent_wavevectors": 2, "frequency_cm-1": 45, "speed_km_per_s": 6.7, "lifetime_ps": 8.5, "percent_of_heat": 3.6}, {"branch": 2, "at": "q = (1/7, 1/13, 0)", "equivalent_wavevectors": 4, "frequency_cm-1": 47, "speed_km_per_s": 4.4, "lifetime_ps": 10, "percent_of_heat": 3.5}, {"branch": 3, "at": "q = (1/7, 0, 1/7)", "equivalent_wavevectors": 4, "frequency_cm-1": 69, "speed_km_per_s": 6.5, "lifetime_ps": 4.3, "percent_of_heat": 3.3}, {"branch": 3, "at": "q = (1/7, 0, 0)", "equivalent_wavevectors": 2, "frequency_cm-1": 55, "speed_km_per_s": 7.1, "lifetime_ps": 5.5, "percent_of_heat": 3.2}, {"branch": 3, "at": "q = (0, 1/13, 0)", "equivalent_wavevectors": 2, "frequency_cm-1": 46, "speed_km_per_s": 6.7, "lifetime_ps": 7.1, "percent_of_heat": 3.1}, {"branch": 2, "at": "q = (0, 1/13, 1/7)", "equivalent_wavevectors": 4, "frequency_cm-1": 41, "speed_km_per_s": 4.3, "lifetime_ps": 8.8, "percent_of_heat": 2.7}, {"branch": 2, "at": "q = (1/7, 1/13, 1/7)", "equivalent_wavevectors": 8, "frequency_cm-1": 51, "speed_km_per_s": 4.5, "lifetime_ps": 4.2, "percent_of_heat": 2.6}, {"branch": 2, "at": "q = (0, 0, 1/7)", "equivalent_wavevectors": 2, "frequency_cm-1": 28, "speed_km_per_s": 4.2, "lifetime_ps": 12, "percent_of_heat": 2.1}], "heat_capacity_weighted_anharmonic_linewidth_percent_of_frequency": 7.1, "that_linewidth_without_four_phonon_scattering_percent": 4.3, "cubic_forces_at_classical_thermal_displacements_percent_of_harmonic": 22, "four_phonon_percent_of_heat_carrying_phonons_scattering": 27, "tunnelling_percent_of_conductivity": 28}, "ground_state": {"method": "r²SCAN", "program": "dft", "energy_above_hull_meV_per_atom": 60, "magnetic_order": "none"}, "notes_on_the_results": {"notes": ["The conductivity would be 35% higher without four-phonon scattering, and unchanged in the relaxation-time approximation.", "Our own correction for the longest sound waves, which phono3py's mesh samples poorly, gives 10% of the conductivity.", "The grains' walls are taken to scatter every phonon. The conductivity in grains includes 0.53 W/(m K) of tunnelling, which was calculated again with the walls' scattering added to the modes' widths. The values by axis within one grain include tunnelling.", "Tunnelling isn't calculated again for the mean values without four-phonon scattering and with one isotope of each element, but is held at 0.53 W/(m K).", "By the fitted force constants, the lowest optical mode at Γ is 82 cm⁻¹, moving the atoms mostly along b, with 74% of its kinetic energy on S and 26% on Li (20% on Li1); and the lowest mode of the waves that double the cell, at q = (0, 0, 1/2), is 47 cm⁻¹, moving the atoms mostly along b, with 69% of its kinetic energy on S and 31% on Li (20% on Li1 and 11% on Li2). A mode can be low because its atoms are heavy, so these shares needn't show which atom is held most loosely.", "At 300 K its phonons are strongly damped. Heat then also shifts their frequencies, which is left out, and can change the value by a third or more.", "A separate calculation of its harmonic spectrum, by frozen waves, found no imaginary mode at its own wavevectors.", "The remaining notes are on the crystal's structure and ground state.", "The crystal lies 60 meV per atom above another structure of this formula, a measured one (COD 1539542) in space group Fm-3m."]}, "run_times": {"this_property": ["Drawing of randomly displaced supercells: 1 s on 4 vCPUs (AMD EPYC).", "r²SCAN single point, 98 runs: from 3 s (48 atoms, 12 k-points) to 19 s (60 atoms, 12 k-points) on 16 vCPUs, summing to 13 min.", "r²SCAN single point, 24 runs: from 12 s (36 atoms, 12 k-points) to 32 s (48 atoms, 2×2×2 k-mesh) on 4 vCPUs (Intel Xeon), summing to 8.6 min.", "r²SCAN DFPT permittivity and Born charges with their ground state (12 atoms, 54 k-points, further k-points of its own for the field's response): 11 s on 16 vCPUs (Intel Xeon).", "phono3py and FourPhonon, phonon Boltzmann transport with three-phonon scattering and randomly sampled four-phonon processes, after a fit of force constants to given forces (12 atoms, 637 three-phonon q-points): 2.6 min on 16 vCPUs (Intel Xeon).", "Together these used 4.9 vCPU-hours."]}}